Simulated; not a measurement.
{"formula": "SrZrV2O8", "space_group": "C2/m", "property": "lattice thermal conductivity", "of": {"temperature_K": 300}, "method": {"name": "harmonic phonons by finite displacements in r²SCAN", "program": "Our DFT code for the forces and phonopy 4.13 for the interpolation, with our own scripts for the force constants and sums", "known_error": "In our tests of r²SCAN, 11 of 136 crystals with a measured structure had an imaginary mode, and in 7 crystals whose lowest mode was at 20i to 73i cm⁻¹, VASP's lay within 9 cm⁻¹ of it."}, "notes": ["Wavevectors q are in the reciprocal axes of the conventional cell.", "The remaining notes are on the crystal's structure and ground state.", "In our tests on thirteen oxides of pentavalent V, the gap in r²SCAN was from 13% narrower than the measured one to 30% wider, and more often wider."], "caution": "Some of these results are doubtful; see the notes after them.", "values": {"conductivity_W_per_m_K": null}, "structure": {"cell": {"a": 8.75, "b": 5.747, "c": 7.368, "beta": 91.09}, "sites": [["Sr", "2a", 0, 0, 0], ["Zr", "2c", 0, 0, 0.5], ["V", "4i", 0.3661, 0, 0.7278], ["O", "4i", 0.2318, 0, 0.5587], ["O", "4i", 0.2865, 0, 0.9282], ["O", "8j", 0.025, 0.2457, 0.2911]], "relaxed_in": "r²SCAN", "starting_structure": "a calculated one, made by putting other elements into a structure from the Materials Project or the Crystallography Open Database and relaxing it with the learned potential PET-OMat"}, "ground_state": {"method": "r²SCAN", "program": "our DFT code", "energy_above_hull_meV_per_atom": 4, "magnetic_order": "none"}, "notes_on_the_results": {"notes": ["No conductivity was calculated, since the Boltzmann equation needs every phonon to be real.", "There are imaginary modes at 4 of the 6 wavevectors that were calculated. The lowest calculated mode is 33i cm⁻¹ at q = (1, 0, 1/2). It has 69% of its kinetic energy on Sr and 27% on O, and moves the atoms mostly along b. Sr moves furthest. So the crystal would distort at 0 K, unless zero-point motion prevents it. Heat can make such a structure stable, which harmonic phonons can't show."]}, "run_times": {"this_property": ["Our DFT code, r²SCAN single point, 27 runs (12 atoms, 128 k-points): 17 to 29 s each on 4 vCPUs (AMD EPYC), summing to 12 min.", "Our DFT code, r²SCAN single point, 74 runs (24 atoms, 64 k-points): 10 to 23 s each on 16 vCPUs (AMD EPYC), summing to 21 min.", "Our DFT code, r²SCAN DFPT permittivity and Born charges with their ground state (12 atoms, 48 k-points, further k-points of its own for the field's response): 12 s on 16 vCPUs (AMD EPYC).", "phonopy, phonon spectrum and thermal properties from given force constants (12 atoms): 4 s on 4 vCPUs (AMD EPYC).", "phonopy, phonon density of states from given force constants (12 atoms): 2 s on 4 vCPUs (AMD EPYC).", "Together these used 6.3 vCPU-hours."]}}